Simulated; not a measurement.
{"formula": "AgScW2O8", "space_group": "C2/c", "property": "refractive index and optical absorption", "method": {"name": "r²SCAN by independent particles, moved to HSE06's gap, without excitons, local fields, phonons or spin–orbit coupling", "program": "dft", "known_error": "In our tests on 54 crystals with direct gaps over 1.2 eV, it missed the refractive index measured below the gap by 3% on average, while Abbe numbers were about a quarter too high, and absorption near the edge was often only half the measured."}, "notes": ["If p, d or f levels of W form a band edge, spin–orbit coupling mixes them, which can brighten a weak or forbidden transition, though not one that parity forbids, and can shrink the spread between polarisations.", "The onsets share the error of HSE06's gap. In our tests on 25 oxides of early transition metals to which it gave 2 to 4 eV, HSE06 missed the measured gap, mostly an edge of absorption, by 0.4 eV on average, and was usually too wide.", "Coordinates of k are in the reciprocal axes of the conventional cell.", "The remaining notes are on the crystal's structure and ground state.", "r²SCAN puts Cu's and Ag's filled d levels too high, so such a compound's gap is typically 0.8 to 1.5 eV too narrow, and can close."], "caution": "Some of these results are doubtful; see the notes after them.", "structure": {"cell": {"a": 9.889, "b": 11.851, "c": 5.044, "beta": 90.28}, "sites": [["Ag", "4e", 0, 0.1498, 0.25], ["Sc", "4e", 0, 0.6675, 0.25], ["W", "8f", 0.246, 0.4111, 0.2594], ["O", "8f", 0.1197, 0.3279, 0.0941], ["O", "8f", 0.135, 0.1932, 0.638], ["O", "8f", 0.138, 0.4387, 0.5722], ["O", "8f", 0.1575, 0.0398, 0.0387]], "relaxed_in": "r²SCAN", "starting_structure": "a guess, made by putting other elements into another crystal's structure, and relaxing or resizing it with learned potentials"}, "values": {"refractive_index_at_long_wavelengths": 2.25, "electronic_permittivity": 5.04, "refractive_index_at_589_nm": 2.33, "refractive_index_at_589_nm_by_polarisation": {"along b": 2.24, "at 12° from c": 2.33, "at 12° from a": 2.43}, "birefringence_at_long_wavelengths": 0.155, "birefringence_at_589_nm": 0.183, "abbe_number": 18, "onset_of_direct_absorption_at_1_per_μm_eV": 3.54, "onset_above_band_gap_eV": 0.21, "onset_of_direct_absorption_at_10_per_μm_eV": 3.85, "direct_absorption_at_589_nm_per_μm": 0, "efficiency_of_an_ideal_solar_cell_0.5_μm_thick_by_direct_absorption_percent": 1.0}, "ground_state": {"method": "r²SCAN", "program": "dft", "energy_above_hull_meV_per_atom": 0, "magnetic_order": "none"}, "notes_on_the_results": {"notes": ["Every transition is moved up by 1.12 eV, which makes the least direct gap 3.51 eV, as in HSE06. The band gap in HSE06 is 3.33 eV, and without phonons nothing is absorbed between the two.", "The transition across r²SCAN's least direct gap, at a point near k = (0.81, 0, 0.18), is weak: its Kane energy 2|p|²/m is 0.07 eV, as a mean over polarisations. The first transition at that point whose mean Kane energy is 1 eV or more lies 2.82 eV higher.", "Some polarisation reaches 1 per μm at 3.51 eV, and at 3.67 eV all of them do, a spread of 0.16 eV. The first polarisation lies at 31° from a and the last at 36° from c, 85° apart.", "Up to 11 eV, the mean ε₂, smoothed, has peaks of 6.0 at 6.5 eV and 4.2 at 10.0 eV.", "Spin–orbit coupling, which is left out, narrows the least direct gap by 0.06 eV, and may move the onsets by as much."]}, "run_times": {"this_property": ["HSE06 single point with band energies (24 atoms, 36 k-points, bands at 7 k-points): 48 s on 16 vCPUs (AMD EPYC).", "r²SCAN single point with independent-particle optics, 2 runs (24 atoms, 54 k-points): 49 s (1 k-point for the optics, 64 empty bands) and 13 min (97 empty bands) on 4 vCPUs (AMD EPYC).", "Together these used 66 vCPU-minutes."]}}